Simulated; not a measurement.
{"formula": "Ca3AsN", "space_group": "Pm-3m", "property": "quasiparticle band gap", "method": {"name": "G₀W₀ from r²SCAN, without phonons or spin–orbit coupling, but for the values that name the coupling", "program": "dft", "known_error": "In our tests on 44 semiconductors without heavy atoms, none an oxide, G₀W₀ from r²SCAN missed the measured band gap by 0.15 eV on average, and was more often too wide."}, "notes": ["For the gap with spin–orbit coupling, each band edge is moved as the coupling moves it in r²SCAN.", "The DFT code gives the quasiparticle levels, and our own scripts extrapolate them in plane waves and k-points and interpolate them onto a denser mesh of k-points.", "The remaining notes are on the crystal's structure and ground state.", "A real form can lie above another if it is made at high pressure or temperature. DFT can also misrank two forms, as r²SCAN puts rutile above anatase, and hcp Co above bcc."], "values": {"band_gap_eV": 1.97, "gap_type": "direct", "valence_top_at": "Γ", "conduction_bottom_at": "Γ", "least_direct_gap_eV": 1.97, "numerical_error_eV": 0.07, "quasiparticle_weight_at_valence_top": 0.75, "quasiparticle_weight_at_conduction_bottom": 0.78, "gap_between_the_same_states_in_r²SCAN_eV": 1.08, "gap_between_the_same_states_with_bare_exchange_eV": 7.5, "band_gap_with_spin_orbit_eV": 1.93, "least_direct_gap_with_spin_orbit_eV": 1.93}, "structure": {"cell": {"a": 4.738}, "sites": [["Ca", "3c", 0, 0.5, 0.5], ["As", "1a", 0, 0, 0], ["N", "1b", 0.5, 0.5, 0.5]], "relaxed_in": "r²SCAN", "starting_structure": "a calculated one from the Materials Project"}, "ground_state": {"method": "r²SCAN", "program": "dft", "energy_above_hull_meV_per_atom": 6, "band_gap_eV": 1.08, "magnetic_order": "none"}, "notes_on_the_results": {"notes": ["On 125 k-points, with the screening and the empty bands cut off at 100 eV, G₀W₀'s gap is an unconverged 1.64 eV. Extrapolating the mesh, from 54 and 125 points, changes that by +0.04 eV. Extrapolating the basis, by runs with harder PAW files and cutoffs of up to 400 eV on a coarser mesh, and by a remainder that is fitted to higher cutoffs in small cells, changes it by +0.29 eV. The numerical error is about ±0.07 eV, mostly from the basis.", "The remaining notes are on the crystal's structure and ground state.", "The crystal lies 6 meV per atom above another structure of this formula, a measured one (COD 1005009) in space group Pnma."]}, "run_times": {"this_property": ["G₀W₀@r²SCAN quasiparticle energies with their ground state, 6 runs (5 atoms): from 5 s (4 k-points, 267 bands, 100 eV screening cutoff) to 36 s (4 k-points, 1,958 bands, 400 eV screening cutoff) on 4 vCPUs (AMD EPYC), summing to 85 s.", "r²SCAN single point with band energies (5 atoms, 5×5×5 k-mesh, bands at 6 k-points): 6 s on 4 vCPUs (AMD EPYC).", "r²SCAN+SOC single point with band energies (5 atoms, 5×5×5 k-mesh, with a search for the band edges over many further k-points): 9 s on 16 vCPUs (AMD EPYC).", "Together these used 8.5 vCPU-minutes."]}}